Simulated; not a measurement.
{"series": "Capture at the (-1/-2) level of N on a cation's site, in several hosts", "what_changes": "the host", "about": "These values are gathered from the members' own records, and the series may have further members that aren't given here. A pair of members is compared in the methods that have both. The methods disagree on it if two put it in opposite orders, each by more than any stated margin, and it's otherwise too close to tell if one is within that margin. Signs are counted likewise. A percentage is null where the mean size is within the margin. Agreement between methods doesn't show that they're right.", "quantities": [{"quantity": "the level above the valence band, in eV", "methods_and_checks": ["DFT, in supercells of 120 to 224 sites, with the screened hybrid HSE06, r²SCAN with 1/ε∞ of exact exchange (DD-r²SCAN), the middle-range hybrid HISS and plain r²SCAN. Each has its own band edges and its own curves, along the line between the two charges' minima. A small v is a vacancy. HSE06's levels passed their lab check, missing 55 measured ones, mostly in Si, Ge and GaN, by 0.13 eV on average (10% of the gap), while HISS's and r²SCAN's failed it. HSE06's differences within a host missed by 0.14 eV, nearly their own mean size, its only three in oxides were about 0.4 eV too shallow, and no gate oxide or silicon nitride was checked."], "members": [{"member": "N_Ga in wurtzite GaN", "note": "Its own record has further notes.", "HSE06": 2.67, "DD-r²SCAN": 2.77, "HISS": 2.88, "r²SCAN": 2.19}, {"member": "N_Al in wurtzite AlN", "note": "Its own record has further notes.", "HSE06": 3.4, "DD-r²SCAN": 3.62, "HISS": 3.68, "r²SCAN": 2.72}, {"member": "N_Si in β-Si₃N₄", "HSE06": 3.0, "DD-r²SCAN": 3.37, "HISS": 3.37, "r²SCAN": 2.4}], "agreement": {"margin": 0.03, "all methods": {"on_each_member's_sign": {"agree": 3, "disagree": 0}, "on_each_pair's_order": {"agree": 3, "disagree": 0}}, "DD-r²SCAN against HSE06": {"on_each_member's_sign": {"agree": 3, "disagree": 0}, "on_each_pair's_order": {"agree": 3, "disagree": 0}, "mean_difference": 0.23, "mean_absolute_difference_as_percent_of_the_mean_size": 7.6, "mean_absolute_difference_in_changes_between_members_as_percent_of_their_mean_size": 37.0}, "HISS against HSE06": {"on_each_member's_sign": {"agree": 3, "disagree": 0}, "on_each_pair's_order": {"agree": 3, "disagree": 0}, "mean_difference": 0.287, "mean_absolute_difference_as_percent_of_the_mean_size": 9.5, "mean_absolute_difference_in_changes_between_members_as_percent_of_their_mean_size": 21.9}, "r²SCAN against HSE06": {"on_each_member's_sign": {"agree": 3, "disagree": 0}, "on_each_pair's_order": {"agree": 3, "disagree": 0}, "mean_difference": -0.587, "mean_absolute_difference_as_percent_of_the_mean_size": 19.4, "mean_absolute_difference_in_changes_between_members_as_percent_of_their_mean_size": 27.4}}}, {"quantity": "the mean of the two charges' relaxation energies, in eV", "methods_and_checks": ["DFT, in supercells of 120 to 224 sites, with the screened hybrid HSE06, r²SCAN with 1/ε∞ of exact exchange (DD-r²SCAN), the middle-range hybrid HISS and plain r²SCAN. Each has its own band edges and its own curves, along the line between the two charges' minima. A small v is a vacancy. These missed their lab check: 20 in HSE06, mostly in GaN, were too large by 0.17 eV on average (53% of their mean), as an offset and not a factor, though changes within a host were good to 28%."], "members": [{"member": "N_Ga in wurtzite GaN", "note": "Its own record has further notes.", "HSE06": 0.87, "DD-r²SCAN": 0.88, "HISS": 1.07, "r²SCAN": 0.66}, {"member": "N_Al in wurtzite AlN", "note": "Its own record has further notes. HSE06's, DD-r²SCAN's, HISS's and r²SCAN's rest on an extended curve.", "HSE06": 2.74, "DD-r²SCAN": 2.71, "HISS": 3.08, "r²SCAN": 2.32}, {"member": "N_Si in β-Si₃N₄", "HSE06": 1.09, "r²SCAN": 0.95}]}, {"quantity": "the classical barrier to capturing an electron, in eV, where the level is in the gap and the curves give one under 2.5", "methods_and_checks": ["DFT, in supercells of 120 to 224 sites, with the screened hybrid HSE06, r²SCAN with 1/ε∞ of exact exchange (DD-r²SCAN), the middle-range hybrid HISS and plain r²SCAN. Each has its own band edges and its own curves, along the line between the two charges' minima. A small v is a vacancy. These missed their lab check: half of 16 in HSE06 were 0.12 to 2.3 eV where the measured activation energy is under 0.09, so a high one doesn't show that the real capture is slow."], "members": [{"member": "N_Ga in wurtzite GaN", "note": "Its own record has further notes.", "HSE06": 0.04, "DD-r²SCAN": 0.0, "HISS": 0.0, "r²SCAN": 0.09}, {"member": "N_Al in wurtzite AlN", "note": "Its own record has further notes. HISS's rests on an extended curve."}, {"member": "N_Si in β-Si₃N₄"}]}, {"quantity": "the classical barrier to capturing a hole, in eV, where the level is in the gap and the curves give one under 2.5", "methods_and_checks": ["DFT, in supercells of 120 to 224 sites, with the screened hybrid HSE06, r²SCAN with 1/ε∞ of exact exchange (DD-r²SCAN), the middle-range hybrid HISS and plain r²SCAN. Each has its own band edges and its own curves, along the line between the two charges' minima. A small v is a vacancy. These missed their lab check: half of 16 in HSE06 were 0.12 to 2.3 eV where the measured activation energy is under 0.09, so a high one doesn't show that the real capture is slow."], "members": [{"member": "N_Ga in wurtzite GaN", "note": "Its own record has further notes. HSE06's, DD-r²SCAN's, HISS's and r²SCAN's rest on an extended curve."}, {"member": "N_Al in wurtzite AlN", "note": "Its own record has further notes. HSE06's is not found, as the level stops moving. HISS's rests on an extended curve."}, {"member": "N_Si in β-Si₃N₄"}]}]}